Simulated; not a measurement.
{"subject": "A step of wet etching: the Si–O bond of SiF₃–OSi(OH)₃, attacked in water by water, with 4 further water molecules", "context": "The cluster is a free molecule that stands for one site of SiO₂, with no lattice to hold it. The etchant is met in rinses and every aqueous bath. Clusters and etchants are crossed systematically, so this needn't be a workable etch, and one step's rate isn't a film's etch rate.", "cluster_smiles": "O[Si](O)(O)[O:2][Si:1](F)(F)F", "etchant_smiles": "[OH2:3]", "numbered_atoms": "1 is the centre, 2 leaves it, and 3 or an atom like it attacks. Protons on N, O, S and halogens are free to move, so the names are of the starting forms.", "total_charge": 0, "method": {"search": "A learned potential (OrbMol-v2), with a correction for the solvent that we fitted to DFT, searched at random for the complexes, intermediates and saddles, with protons passing directly or by way of the other molecules. It kept only paths on which the named etchant breaks the named bond, though a water may bind the centre too, and which leave the cluster's other bonds whole. So an attack by another of the molecules, on another bond or on a capping group may be faster. Most of that search ran on a quicker network that we taught to copy the potential, which then refined the lowest. All structures are closed shells, so no path by way of radicals, or of the solid's own electrons and holes, was searched.", "structures_and_vibrations": "B3LYP-D4 in PySCF, in a C-PCM continuum of water with SMD's radii (but at least 2 Å for metals), then converged the lowest candidates, followed each saddle downhill to both its ends by relaxations in short steps, and gave the vibrations, by differences of its forces. Its basis is def2-SVP on H to F, and def2-TZVP on heavier atoms without the main groups' f functions, with diffuse functions on N, chalcogens and halogens. Every structure, vibration and energy here is from DFT or beyond. ", "energies": "Final energies are single points by PySCF, in the def2-TZVPD basis with density fitting, in SMD's continuum of water at 25 °C, with SMD18's radii for Br and I and at least 2 Å for each metal. Elements past Kr have def2's scalar-relativistic core potentials, and there is no other relativity, no spin–orbit coupling and no counterpoise correction. The second continuum is C-PCM, with 1.2 times the van der Waals radii (1.32 Å for H, and at least 2.4 Å for metals) and no surface tensions. The values in a vacuum are on the same structures. There most ions with two or more negative charges don't bind their last electrons, which only the basis holds in. CCSD(T) is a composite estimate of its basis limit in a vacuum, with ωB97M-V's solvation energy added: Hartree–Fock in quadruple zeta, MP2's correlation extrapolated from triple and quadruple zeta (both by PySCF), and Psi4's DLPNO-CCSD(T) less its local MP2 in triple zeta, with its normal cut-offs, but for a tight one on pairs and looser ones on triples. The bases are jun-cc-pV(n+d)Z for H, B to F and Al to Cl, cc-pwCVnZ for the d block, and aug-cc-pwCVnZ less its highest diffuse shell for the heavier p block, with core potentials from Cu on. The d block's outer cores and the heavier p block's d shells are correlated, and other cores are frozen. On 14 small reactions of ours, the local approximation was 0.014 eV (0.6% of their mean size) from canonical CCSD(T) on average, and at most 0.04 eV (3%), and bound every complex a little too weakly.", "charges_and_bond_orders": "Charges, Wiberg's bond orders (both in intrinsic atomic orbitals) and frontier levels are ωB97M-V's in SMD. Atoms are numbered by their lines in that point's own structure, and angles are in degrees.", "free_energies": "A free energy adds to each method's energy the zero-point and thermal terms of a rigid rotor and harmonic oscillator, with Grimme's free-rotor entropy for soft modes, at 1 mol/L. Each state is the lowest arrangement that was found for it, with no symmetry number or entropy of conformers, so values are for one bond. Changes of conformer and of hydrogen bonds, the moves of protons away from an intermediate's centre or within the reactants' and products' complexes, and a metal's uptake of water are all taken to be fast.", "barriers_and_rates": "The barrier is the largest rise in free energy along the path, from the separate reactants, their complex, or any intermediate that is reached before that rise's top. B3LYP-D4, with estimated thermal terms, judges which minima off the path are so reached. But where such a minimum seemed deep enough to raise the barrier, and its way in lay within about 30 kJ/mol of that top, ωB97M-V at 25 °C settles it for all methods. Every method's barrier is along the path that is lowest by ωB97M-V, which needn't be its own lowest. Rates are Eyring's, with no tunnelling or recrossing. The continuum is that of pure water at 25 °C at every temperature, which is a rough stand-in for a hot or concentrated bath, and its own entropy is counted in the energy. Bringing molecules together costs a gas's entropy here, so a barrier from the separate reactants probably grows too fast with temperature, by roughly 15 kJ/mol in 100 K, and these rates give no reliable activation energy."}, "known_errors": "These calculations missed their check against measurements, in every method. On 31 measured rates of molecules in water, ωB97M-V's barriers are 13 kJ/mol (17%) off on average, which is over a hundredfold in rate. It orders 49 of 53 clearly different pairs of molecules' rates rightly, but its differences are about as far off as the measured ones are large. Against 19 etch rates of Si, Ge and their compounds, each taken as one site's barrier, it's 27 kJ/mol (30%) off, and orders only 16 of 21 clear pairs rightly, so it doesn't predict selectivities. Its 22 activation energies are 30 kJ/mol (51%) too low on average. No molecule tested an oxidation, fluoride's attack on Si, or any bond of Si or Ge but Si–O, and nothing tested HfO₂, ZrO₂, a low-k film or any III–V compound but AlN. For Si–O bonds, ωB97M-V's barriers are 13 kJ/mol (19%) too high on average for four methylsiloxanes with H₃O⁺ and OH⁻, but 30 (30%) too low against six etch rates of silica. In our own tests, three new searches in place of the one, with an earlier and less thorough way of following them up, moved 102 barriers by 4 kJ/mol (6%) on average, 13 of them by over 10, and by at most 26. Converging and vibrating the structures again in a triple-zeta basis on every atom moved 21 smaller cases' barriers by 1.2 kJ/mol (1.4%) on average, and by at most 4. The forces leave out the grid's response. Adding it, on a finer grid, moved 34 structures' free energies by 0.3 kJ/mol on average (0.4% of a typical barrier), and by at most 3.", "separate_reactants": {"about": "The zero of every level is the cluster alone at 1 mol/L, and the etchant together with its waters at 11.1 mol/L, which is pure water's 55.3 shared among such clusters, each in the continuum.", "cluster": {"centre": "Si6", "centre's_charge": 2.16, "centre's_neighbours": [{"atoms": "Si6–O5", "group": "O(Si), which leaves", "length_ang": 1.58, "bond_order": 0.79, "charge": -1.03, "hydrogen_bonds_accepted": 0}, {"atoms": "Si6–F7", "group": "F", "length_ang": 1.584, "bond_order": 0.66, "charge": -0.57, "hydrogen_bonds_accepted": 0, "angle_from_the_leaving_atom": 112}, {"atoms": "Si6–F8", "group": "F", "length_ang": 1.582, "bond_order": 0.67, "charge": -0.57, "hydrogen_bonds_accepted": 0, "angle_from_the_leaving_atom": 111}, {"atoms": "Si6–F9", "group": "F", "length_ang": 1.584, "bond_order": 0.66, "charge": -0.57, "hydrogen_bonds_accepted": 0, "angle_from_the_leaving_atom": 112}], "highest_filled_eV": -11.769, "lowest_empty_eV": 0.443, "imaginary_modes_counted_as_real_per_cm": ["36i"]}, "etchant_with_its_waters": {"molecules": "5 H₂O", "highest_filled_eV": -11.423, "imaginary_modes_counted_as_real_per_cm": ["6i"]}}, "mechanism": "associative: the centre takes a new group, and the bond breaks afterwards", "lowest_path_found": [{"point": "the reactants' complex", "molecules": "Si₂H₃O₄F₃ + 5 H₂O", "free_energy_at_25_C_kJ_per_mol": {"ωB97M-V": 9.9, "PBE0-D3(BJ)": 9.1, "r²SCAN-D4": 3.7, "LC-ωPBE-D3(BJ)": 13.4, "ωB97M-V in C-PCM": 14.4}, "energy_without_thermal_terms_by_ωB97M-V_kJ_per_mol": -53.3, "centre": "Si6", "centre's_charge": 2.13, "centre's_neighbours": [{"atoms": "Si6–O5", "group": "O(Si), which leaves", "length_ang": 1.579, "bond_order": 0.8, "charge": -1.02, "hydrogen_bonds_accepted": 0}, {"atoms": "Si6–F7", "group": "F", "length_ang": 1.584, "bond_order": 0.66, "charge": -0.57, "hydrogen_bonds_accepted": 0, "angle_from_the_leaving_atom": 113}, {"atoms": "Si6–F8", "group": "F", "length_ang": 1.594, "bond_order": 0.65, "charge": -0.57, "hydrogen_bonds_accepted": 0, "angle_from_the_leaving_atom": 110}, {"atoms": "Si6–F9", "group": "F", "length_ang": 1.584, "bond_order": 0.66, "charge": -0.57, "hydrogen_bonds_accepted": 0, "angle_from_the_leaving_atom": 115}]}, {"point": "saddle 1", "what": "Between the two ends of its descents, Si6–O13 forms.", "unstable_mode_per_cm": "28, which isn't imaginary", "that_mode_mostly_changes": ["Si6–O13"], "free_energy_at_25_C_kJ_per_mol": {"ωB97M-V": 22.3, "PBE0-D3(BJ)": 24.0, "r²SCAN-D4": 16.9, "LC-ωPBE-D3(BJ)": 27.9, "ωB97M-V in C-PCM": 27.7}, "energy_without_thermal_terms_by_ωB97M-V_kJ_per_mol": -51.8, "centre": "Si6", "centre's_charge": 2.1, "centre's_neighbours": [{"atoms": "Si6–O5", "group": "O(Si), which leaves", "length_ang": 1.585, "bond_order": 0.77, "charge": -1.02, "hydrogen_bonds_accepted": 0}, {"atoms": "Si6–F7", "group": "F", "length_ang": 1.619, "bond_order": 0.61, "charge": -0.6, "hydrogen_bonds_accepted": 0, "angle_from_the_leaving_atom": 103}, {"atoms": "Si6–F8", "group": "F", "length_ang": 1.595, "bond_order": 0.65, "charge": -0.57, "hydrogen_bonds_accepted": 0, "angle_from_the_leaving_atom": 119}, {"atoms": "Si6–F9", "group": "F", "length_ang": 1.595, "bond_order": 0.65, "charge": -0.57, "hydrogen_bonds_accepted": 0, "angle_from_the_leaving_atom": 117}, {"atoms": "Si6–O13", "group": "OH₂", "length_ang": 2.379, "bond_order": 0.18, "charge": -0.72, "hydrogen_bonds_accepted": 1, "angle_from_the_leaving_atom": 82}]}, {"point": "intermediate 1", "what": "an adduct", "molecules": "Si₂H₅O₅F₃ + 4 H₂O", "free_energy_at_25_C_kJ_per_mol": {"ωB97M-V": 5.1, "PBE0-D3(BJ)": 4.7, "r²SCAN-D4": -1.6, "LC-ωPBE-D3(BJ)": 6.2, "ωB97M-V in C-PCM": 12.1}, "energy_without_thermal_terms_by_ωB97M-V_kJ_per_mol": -71.9, "centre": "Si6", "centre's_charge": 2.05, "centre's_neighbours": [{"atoms": "Si6–O5", "group": "O(Si), which leaves", "length_ang": 1.629, "bond_order": 0.7, "charge": -1.03, "hydrogen_bonds_accepted": 0}, {"atoms": "Si6–F7", "group": "F", "length_ang": 1.63, "bond_order": 0.6, "charge": -0.6, "hydrogen_bonds_accepted": 0, "angle_from_the_leaving_atom": 117}, {"atoms": "Si6–F8", "group": "F", "length_ang": 1.668, "bond_order": 0.56, "charge": -0.63, "hydrogen_bonds_accepted": 0, "angle_from_the_leaving_atom": 96}, {"atoms": "Si6–F9", "group": "F", "length_ang": 1.63, "bond_order": 0.6, "charge": -0.6, "hydrogen_bonds_accepted": 0, "angle_from_the_leaving_atom": 117}, {"atoms": "Si6–O12", "group": "OH₂", "length_ang": 1.854, "bond_order": 0.44, "charge": -0.72, "hydrogen_bonds_accepted": 0, "angle_from_the_leaving_atom": 95}]}, {"point": "saddle 2", "what": "Between the two ends of its descents, H22 moves from O12 to O13.", "unstable_mode_per_cm": "290i", "that_mode_mostly_changes": ["O13–H22", "O12–H22"], "free_energy_at_25_C_kJ_per_mol": {"ωB97M-V": 8.2, "PBE0-D3(BJ)": 6.8, "r²SCAN-D4": -4.3, "LC-ωPBE-D3(BJ)": 9.4, "ωB97M-V in C-PCM": 19.1}, "energy_without_thermal_terms_by_ωB97M-V_kJ_per_mol": -66.6, "centre": "Si6", "centre's_charge": 2.03, "centre's_neighbours": [{"atoms": "Si6–O5", "group": "O(Si), which leaves", "length_ang": 1.645, "bond_order": 0.68, "charge": -1.03, "hydrogen_bonds_accepted": 0}, {"atoms": "Si6–F7", "group": "F", "length_ang": 1.695, "bond_order": 0.51, "charge": -0.62, "hydrogen_bonds_accepted": 1, "angle_from_the_leaving_atom": 95}, {"atoms": "Si6–F8", "group": "F", "length_ang": 1.635, "bond_order": 0.62, "charge": -0.59, "hydrogen_bonds_accepted": 0, "angle_from_the_leaving_atom": 117}, {"atoms": "Si6–F9", "group": "F", "length_ang": 1.681, "bond_order": 0.53, "charge": -0.64, "hydrogen_bonds_accepted": 0, "angle_from_the_leaving_atom": 96}, {"atoms": "Si6–O12", "group": "OH₂", "length_ang": 1.733, "bond_order": 0.57, "charge": -0.75, "hydrogen_bonds_accepted": 0, "angle_from_the_leaving_atom": 113}], "other_changing_bonds": [{"atoms": "O12–H22", "length_ang": 1.137, "bond_order": 0.49}, {"atoms": "O13–H22", "length_ang": 1.303, "bond_order": 0.34}]}, {"point": "intermediate 2", "what": "an adduct", "molecules": "Si₂H₄O₅F₃⁻ + H₃O⁺ + 3 H₂O", "free_energy_at_25_C_kJ_per_mol": {"ωB97M-V": 2.9, "PBE0-D3(BJ)": -1.3, "r²SCAN-D4": -8.6, "LC-ωPBE-D3(BJ)": 1.5, "ωB97M-V in C-PCM": 18.9}, "energy_without_thermal_terms_by_ωB97M-V_kJ_per_mol": -77.1, "centre": "Si6", "centre's_charge": 2.01, "centre's_neighbours": [{"atoms": "Si6–O5", "group": "O(Si), which leaves", "length_ang": 1.644, "bond_order": 0.68, "charge": -1.02, "hydrogen_bonds_accepted": 0}, {"atoms": "Si6–F7", "group": "F", "length_ang": 1.633, "bond_order": 0.61, "charge": -0.6, "hydrogen_bonds_accepted": 0, "angle_from_the_leaving_atom": 117}, {"atoms": "Si6–F8", "group": "F", "length_ang": 1.712, "bond_order": 0.49, "charge": -0.62, "hydrogen_bonds_accepted": 1, "angle_from_the_leaving_atom": 93}, {"atoms": "Si6–F9", "group": "F", "length_ang": 1.724, "bond_order": 0.48, "charge": -0.62, "hydrogen_bonds_accepted": 1, "angle_from_the_leaving_atom": 93}, {"atoms": "Si6–O14", "group": "OH", "length_ang": 1.683, "bond_order": 0.67, "charge": -0.86, "hydrogen_bonds_accepted": 1, "angle_from_the_leaving_atom": 120}]}, {"point": "saddle 3", "what": "Between the two ends of its descents, H21 moves from O11 to O5.", "unstable_mode_per_cm": "530i", "that_mode_mostly_changes": ["O5–H21", "O11–H21"], "free_energy_at_25_C_kJ_per_mol": {"ωB97M-V": 26.0, "PBE0-D3(BJ)": 24.8, "r²SCAN-D4": 14.2, "LC-ωPBE-D3(BJ)": 25.5, "ωB97M-V in C-PCM": 39.9}, "energy_without_thermal_terms_by_ωB97M-V_kJ_per_mol": -40.0, "centre": "Si6", "centre's_charge": 2.02, "centre's_neighbours": [{"atoms": "Si6–O5", "group": "O(Si), which leaves", "length_ang": 1.859, "bond_order": 0.43, "charge": -0.93, "hydrogen_bonds_accepted": 1}, {"atoms": "Si6–F7", "group": "F", "length_ang": 1.674, "bond_order": 0.54, "charge": -0.64, "hydrogen_bonds_accepted": 0, "angle_from_the_leaving_atom": 175}, {"atoms": "Si6–F8", "group": "F", "length_ang": 1.631, "bond_order": 0.59, "charge": -0.6, "hydrogen_bonds_accepted": 0, "angle_from_the_leaving_atom": 87}, {"atoms": "Si6–F9", "group": "F", "length_ang": 1.637, "bond_order": 0.58, "charge": -0.59, "hydrogen_bonds_accepted": 0, "angle_from_the_leaving_atom": 87}, {"atoms": "Si6–O10", "group": "OH", "length_ang": 1.635, "bond_order": 0.77, "charge": -0.93, "hydrogen_bonds_accepted": 0, "angle_from_the_leaving_atom": 92}], "other_changing_bonds": [{"atoms": "O5–H21", "length_ang": 1.214, "bond_order": 0.4}, {"atoms": "O11–H21", "length_ang": 1.203, "bond_order": 0.42}]}, {"point": "intermediate 3", "what": "an adduct", "molecules": "Si₂H₅O₅F₃ + 4 H₂O", "free_energy_at_25_C_kJ_per_mol": {"ωB97M-V": 19.0, "PBE0-D3(BJ)": 20.5, "r²SCAN-D4": 11.9, "LC-ωPBE-D3(BJ)": 20.5, "ωB97M-V in C-PCM": 28.9}, "energy_without_thermal_terms_by_ωB97M-V_kJ_per_mol": -49.0, "centre": "Si6", "centre's_charge": 2.03, "centre's_neighbours": [{"atoms": "Si6–O5", "group": "OH(Si), which leaves", "length_ang": 1.903, "bond_order": 0.39, "charge": -0.88, "hydrogen_bonds_accepted": 0}, {"atoms": "Si6–F7", "group": "F", "length_ang": 1.626, "bond_order": 0.6, "charge": -0.6, "hydrogen_bonds_accepted": 0, "angle_from_the_leaving_atom": 85}, {"atoms": "Si6–F8", "group": "F", "length_ang": 1.633, "bond_order": 0.58, "charge": -0.59, "hydrogen_bonds_accepted": 0, "angle_from_the_leaving_atom": 85}, {"atoms": "Si6–F9", "group": "F", "length_ang": 1.664, "bond_order": 0.55, "charge": -0.63, "hydrogen_bonds_accepted": 0, "angle_from_the_leaving_atom": 174}, {"atoms": "Si6–O12", "group": "OH", "length_ang": 1.629, "bond_order": 0.78, "charge": -0.93, "hydrogen_bonds_accepted": 0, "angle_from_the_leaving_atom": 92}]}, {"point": "saddle 4", "what": "Between the two ends of its descents, Si6–O5 breaks.", "unstable_mode_per_cm": "52i", "that_mode_mostly_changes": ["O5–Si6"], "free_energy_at_25_C_kJ_per_mol": {"ωB97M-V": 35.1, "PBE0-D3(BJ)": 38.4, "r²SCAN-D4": 30.2, "LC-ωPBE-D3(BJ)": 40.2, "ωB97M-V in C-PCM": 40.8}, "energy_without_thermal_terms_by_ωB97M-V_kJ_per_mol": -28.4, "centre": "Si6", "centre's_charge": 2.08, "centre's_neighbours": [{"atoms": "Si6–O5", "group": "OH(Si), which leaves", "length_ang": 2.434, "bond_order": 0.16, "charge": -0.9, "hydrogen_bonds_accepted": 0}, {"atoms": "Si6–F7", "group": "F", "length_ang": 1.591, "bond_order": 0.65, "charge": -0.57, "hydrogen_bonds_accepted": 0, "angle_from_the_leaving_atom": 78}, {"atoms": "Si6–F8", "group": "F", "length_ang": 1.591, "bond_order": 0.65, "charge": -0.57, "hydrogen_bonds_accepted": 0, "angle_from_the_leaving_atom": 77}, {"atoms": "Si6–F9", "group": "F", "length_ang": 1.616, "bond_order": 0.62, "charge": -0.59, "hydrogen_bonds_accepted": 0, "angle_from_the_leaving_atom": 175}, {"atoms": "Si6–O14", "group": "OH", "length_ang": 1.608, "bond_order": 0.79, "charge": -0.9, "hydrogen_bonds_accepted": 2, "angle_from_the_leaving_atom": 80}]}, {"point": "the products' complex", "molecules": "SiH₂O₂F₃⁻ + SiH₄O₄ + H₃O⁺ + 2 H₂O", "free_energy_at_25_C_kJ_per_mol": {"ωB97M-V": 16.8, "PBE0-D3(BJ)": 14.6, "r²SCAN-D4": 5.2, "LC-ωPBE-D3(BJ)": 16.6, "ωB97M-V in C-PCM": 32.4}, "energy_without_thermal_terms_by_ωB97M-V_kJ_per_mol": -64.3, "centre": "Si6", "centre's_charge": 2.01, "centre's_neighbours": [{"atoms": "Si6–O5", "group": "OH(Si), which leaves", "length_ang": 4.248, "bond_order": 0, "charge": -0.9, "hydrogen_bonds_accepted": 1}, {"atoms": "Si6–F7", "group": "F", "length_ang": 1.697, "bond_order": 0.52, "charge": -0.65, "hydrogen_bonds_accepted": 0}, {"atoms": "Si6–F8", "group": "F", "length_ang": 1.704, "bond_order": 0.48, "charge": -0.63, "hydrogen_bonds_accepted": 1}, {"atoms": "Si6–F9", "group": "F", "length_ang": 1.634, "bond_order": 0.6, "charge": -0.6, "hydrogen_bonds_accepted": 0}, {"atoms": "Si6–O10", "group": "OH", "length_ang": 1.673, "bond_order": 0.69, "charge": -0.88, "hydrogen_bonds_accepted": 1}, {"atoms": "Si6–O13", "group": "OH", "length_ang": 1.688, "bond_order": 0.65, "charge": -0.85, "hydrogen_bonds_accepted": 2}]}], "barrier": {"at_25_C_kJ_per_mol": {"ωB97M-V": 35.1, "PBE0-D3(BJ)": 39.7, "r²SCAN-D4": 38.8, "LC-ωPBE-D3(BJ)": 40.2, "ωB97M-V in C-PCM": 40.8}, "range_over_the_methods_kJ_per_mol": 5.7, "that_range_as_percent_of_ωB97M-V's_barrier": 16, "by_ωB97M-V_it_runs": "from the separate reactants to saddle 4", "its_parts_by_ωB97M-V_kJ_per_mol": {"energy_in_a_vacuum": -6.3, "the_continuum": -22.1, "zero_point_energy": 8.9, "thermal_enthalpy": -2.5, "minus_T_times_entropy": 57.1}, "the_same_rise_by_the_structures'_B3LYP-D4_kJ_per_mol": 29.1}, "rates": [{"celsius": 25, "barrier_by_ωB97M-V_kJ_per_mol": 35.1, "log10_of_the_rate_per_second_in_pure_water": {"ωB97M-V": 6.6, "PBE0-D3(BJ)": 5.8, "r²SCAN-D4": 6.0, "LC-ωPBE-D3(BJ)": 5.7, "ωB97M-V in C-PCM": 5.6}}, {"celsius": 80, "barrier_by_ωB97M-V_kJ_per_mol": 46.0, "log10_of_the_rate_per_second_in_pure_water": {"ωB97M-V": 6.1, "PBE0-D3(BJ)": 5.6, "r²SCAN-D4": 6.8, "LC-ωPBE-D3(BJ)": 5.3, "ωB97M-V in C-PCM": 5.2}}, {"celsius": 160, "barrier_by_ωB97M-V_kJ_per_mol": 62.0, "log10_of_the_rate_per_second_in_pure_water": {"ωB97M-V": 5.5, "PBE0-D3(BJ)": 5.1, "r²SCAN-D4": 6.1, "LC-ωPBE-D3(BJ)": 4.9, "ωB97M-V in C-PCM": 4.6}}], "other_minima": [{"point": "intermediate 4", "what": "an adduct", "molecules": "Si₂H₇O₆F₃ + 3 H₂O", "free_energy_at_25_C_kJ_per_mol": {"ωB97M-V": 0.9, "PBE0-D3(BJ)": 10.4, "r²SCAN-D4": -2.9, "LC-ωPBE-D3(BJ)": 3.1, "ωB97M-V in C-PCM": 10.4}, "energy_without_thermal_terms_by_ωB97M-V_kJ_per_mol": -79.8, "centre": "Si6", "centre's_charge": 1.96, "centre's_neighbours": [{"atoms": "Si6–O5", "group": "O(Si), which leaves", "length_ang": 1.696, "bond_order": 0.59, "charge": -1.04, "hydrogen_bonds_accepted": 0}, {"atoms": "Si6–F7", "group": "F", "length_ang": 1.688, "bond_order": 0.52, "charge": -0.62, "hydrogen_bonds_accepted": 1, "angle_from_the_leaving_atom": 95}, {"atoms": "Si6–F8", "group": "F", "length_ang": 1.697, "bond_order": 0.51, "charge": -0.61, "hydrogen_bonds_accepted": 1, "angle_from_the_leaving_atom": 95}, {"atoms": "Si6–F9", "group": "F", "length_ang": 1.677, "bond_order": 0.53, "charge": -0.63, "hydrogen_bonds_accepted": 0, "angle_from_the_leaving_atom": 170}, {"atoms": "Si6–O11", "group": "OH₂", "length_ang": 1.876, "bond_order": 0.41, "charge": -0.69, "hydrogen_bonds_accepted": 0, "angle_from_the_leaving_atom": 88}, {"atoms": "Si6–O14", "group": "OH₂", "length_ang": 1.873, "bond_order": 0.41, "charge": -0.7, "hydrogen_bonds_accepted": 0, "angle_from_the_leaving_atom": 87}]}], "net_reaction": {"about": "That bond's reaction with the neutral reagent, between separate molecules in the continuum with no explicit water, each at 1 mol/L but for water, which is pure. Against eight measured equilibria, ωB97M-V's net reactions are 28 kJ/mol (109%) too favourable for the four in which HF replaces a borate's OH, and 6 (47%) off on average for the rest.", "smiles": "O + O[Si](O)(O)O[Si](F)(F)F >> O[Si](F)(F)F + O[Si](O)(O)O", "free_energy_at_25_C_kJ_per_mol": {"ωB97M-V": -0.7, "PBE0-D3(BJ)": -0.2, "r²SCAN-D4": -0.9, "LC-ωPBE-D3(BJ)": 1.0, "CCSD(T)": 1.4, "ωB97M-V in C-PCM": 0.6}, "energy_without_thermal_terms_by_ωB97M-V_kJ_per_mol": 16.5}, "other_saddles_or_held_points": {"about": "These are the structures' own B3LYP-D4 energies, with no thermal terms, above the reactants' complex. None is on the paths above.", "list": [{"between": ["intermediate 4", "intermediate 1"], "is_a_saddle": true, "energy_kJ_per_mol": 9.7, "changing_bonds_ang": ["Si–O 2.96"]}, {"between": ["the products' complex", "an adduct"], "is_a_saddle": true, "energy_kJ_per_mol": 22.6, "changing_bonds_ang": ["O–Si 2.63"]}, {"between": ["intermediate 4", "an adduct"], "is_a_saddle": true, "energy_kJ_per_mol": 28.0, "changing_bonds_ang": ["O–H 2.21"]}, {"between": ["intermediate 4", "an adduct"], "is_a_saddle": true, "energy_kJ_per_mol": 41.1, "changing_bonds_ang": ["O–H 1.27", "O–H 1.16", "O–H 1.63"]}, {"between": ["intermediate 2", "an adduct"], "is_a_saddle": true, "energy_kJ_per_mol": 44.4, "changing_bonds_ang": ["O–H 1.21", "Si–O 2.10", "O–H 1.21"]}]}, "starts_in_the_search": 10078, "doubts": ["Some of these results are doubtful; see the notes after them."], "series": ["Si–OSi(OH)₃, with OH or F on the centre, in which what changes is the number of F groups on the centre", "SiF–OSi(OH)₃, with F or OSi(OH)₃ on the centre, in which what changes is the number of OSi(OH)₃ groups on the centre", "SiF₃ bound to another Si through O, in which what changes is the group that leaves", "SiF₃ bound to a glass's dopant through O, in which what changes is the group that leaves", "MF₃–OM(OH)₃, in which what changes is the element M", "MF₃–OSi(OH)₃, in which what changes is the element M", "SiF₃–OSi(OH)₃ with each etchant"], "structures_ang": {"the separate cluster": ["O -0.281 1.280 1.276", "Si -0.908 -0.029 0.536", "O -2.305 0.234 -0.246", "O -1.263 -1.268 1.523", "O 0.275 -0.456 -0.522", "Si 1.671 -0.263 -1.237", "F 1.926 1.240 -1.670", "F 1.758 -1.148 -2.545", "F 2.882 -0.685 -0.307", "H -0.795 1.749 1.951", "H -2.367 0.950 -0.896", "H -0.592 -1.604 2.136"], "the reactants' complex": ["O 0.930 -1.104 0.860", "Si -0.689 -0.889 0.827", "O -1.414 -2.328 0.683", "O -1.299 -0.163 2.137", "O -1.023 0.059 -0.493", "Si -0.628 0.639 -1.908", "F -1.389 1.984 -2.254", "F -1.070 -0.379 -3.052", "F 0.925 0.848 -2.142", "O 1.821 -2.464 -1.424", "O -0.624 -3.699 -1.474", "O -1.504 2.532 2.108", "O 0.357 2.684 0.051", "O 2.371 1.106 0.917", "H 1.513 -0.288 0.927", "H -1.170 -2.888 -0.108", "H -1.382 0.824 2.162", "H 1.644 -1.997 -0.576", "H 2.561 -3.060 -1.236", "H -1.111 -3.413 -2.262", "H 0.284 -3.317 -1.576", "H -2.403 2.847 1.915", "H -1.253 2.974 2.935", "H -0.319 2.744 0.763", "H 0.534 3.597 -0.217", "H 2.643 1.376 1.807", "H 1.696 1.776 0.631"], "saddle 1": ["O 0.261 1.895 -0.814", "Si -1.238 1.422 -0.387", "O -1.545 1.779 1.164", "O -2.302 2.210 -1.340", "O -1.342 -0.191 -0.632", "Si -1.678 -1.741 -0.642", "F -2.907 -1.848 -1.690", "F -2.387 -2.388 0.631", "F -0.645 -2.708 -1.377", "O 1.465 0.207 -2.550", "O 2.343 -0.913 -0.115", "O -0.023 0.249 2.760", "O 0.084 -1.806 0.954", "O 2.118 1.466 1.346", "H 0.726 1.353 -1.502", "H -1.043 1.264 1.851", "H -3.252 2.089 -1.196", "H 2.105 0.546 -3.196", "H 0.825 -0.308 -3.069", "H 2.102 -0.600 -1.013", "H 2.403 -0.085 0.417", "H -0.256 0.030 3.675", "H -0.025 -0.601 2.256", "H 0.955 -1.531 0.535", "H 0.231 -2.703 1.296", "H 1.486 1.111 2.005", "H 1.537 1.802 0.633"], "intermediate 1": ["O 1.561 2.077 -0.466", "Si 1.770 0.652 0.294", "O 3.316 0.555 0.815", "O 0.691 0.565 1.525", "O 1.583 -0.614 -0.701", "Si 0.864 -1.398 -1.934", "F 0.100 -2.792 -1.578", "F 2.223 -2.246 -2.400", "F 0.829 -0.628 -3.370", "O -1.859 1.554 1.074", "O -0.080 -1.954 2.184", "O -0.798 -0.625 -1.659", "O -2.133 -1.163 0.468", "O -0.991 2.006 -1.456", "H 0.681 2.225 -0.888", "H 3.611 1.156 1.515", "H 0.456 -0.339 1.854", "H -0.947 1.343 1.381", "H -2.241 2.149 1.736", "H -0.253 -2.192 3.109", "H 0.510 -2.647 1.846", "H -1.325 -0.896 -0.820", "H -0.884 0.370 -1.734", "H -2.256 -0.238 0.777", "H -1.485 -1.542 1.104", "H -1.487 2.032 -0.600", "H -1.452 2.592 -2.075"], "saddle 2": ["O 1.568 2.090 -0.504", "Si 1.894 0.718 0.309", "O 3.432 0.930 0.813", "O 0.834 0.569 1.556", "O 1.782 -0.617 -0.618", "Si 0.755 -1.307 -1.703", "F 0.310 -2.588 -0.685", "F 1.394 -2.418 -2.719", "F 0.962 -0.145 -2.900", "O -1.719 1.596 1.086", "O -0.134 -1.946 1.948", "O -0.879 -0.750 -1.554", "O -2.220 -0.988 0.465", "O -1.007 1.886 -1.527", "H 0.693 2.148 -0.953", "H 3.830 0.276 1.406", "H 0.540 -0.344 1.804", "H -0.810 1.389 1.403", "H -2.121 2.177 1.750", "H -0.024 -2.514 2.727", "H 0.207 -2.449 1.183", "H -1.503 -0.937 -0.622", "H -1.004 0.222 -1.772", "H -2.235 -0.039 0.756", "H -1.643 -1.429 1.134", "H -1.451 1.973 -0.650", "H -1.451 2.499 -2.133"], "intermediate 2": ["O 0.591 -1.817 -1.542", "Si -0.026 -1.816 -0.035", "O 1.128 -1.292 1.004", "O -0.374 -3.357 0.396", "O -1.352 -0.891 0.068", "Si -2.021 0.596 0.280", "F -3.651 0.674 0.322", "F -2.094 0.893 -1.405", "F -2.039 0.438 1.996", "O 2.774 0.714 0.234", "O 0.151 -0.490 3.350", "O 0.118 0.535 -2.891", "O 1.111 2.096 -1.065", "O -1.032 1.951 0.420", "H 0.488 -1.009 -2.097", "H 0.828 -1.042 1.925", "H -1.046 -3.843 -0.105", "H 3.494 0.369 -0.318", "H 1.832 1.538 -0.549", "H -0.083 -1.213 3.953", "H -0.705 -0.148 3.015", "H 0.150 0.674 -3.850", "H 2.247 -0.077 0.519", "H 0.284 2.116 -0.477", "H -0.813 0.670 -2.608", "H 0.837 1.548 -1.872", "H -0.796 2.179 1.333"], "saddle 3": ["O -0.029 0.971 2.074", "Si -1.140 -0.028 1.384", "O -2.260 0.752 0.517", "O -1.878 -0.818 2.607", "O -0.201 -1.020 0.453", "Si -0.722 -2.283 -0.807", "F -1.249 -3.491 -1.839", "F 0.330 -3.304 -0.093", "F -2.216 -2.187 -0.143", "O -0.231 -1.336 -2.047", "O 2.205 -1.011 0.663", "O -1.564 2.136 -1.633", "O 0.964 1.128 -1.817", "O 2.212 1.604 0.598", "H -0.332 1.613 2.734", "H -2.008 1.265 -0.305", "H -2.653 -1.364 2.406", "H 2.495 -1.393 1.508", "H 0.199 -0.471 -1.855", "H 2.447 -0.038 0.678", "H 1.004 -1.023 0.602", "H -2.059 1.847 -2.415", "H -0.636 1.831 -1.789", "H 1.484 1.373 -1.016", "H 1.526 1.344 -2.577", "H 2.853 2.273 0.883", "H 1.456 1.633 1.227"], "intermediate 3": ["O -2.461 -1.763 1.122", "Si -1.035 -0.978 1.052", "O -0.768 -0.184 2.444", "O 0.144 -2.051 0.771", "O -1.024 0.135 -0.203", "Si -2.096 1.679 -0.501", "F -2.048 1.238 -2.066", "F -3.181 0.951 0.478", "F -3.156 2.918 -0.834", "O 0.903 -0.064 -1.739", "O 2.916 0.508 0.032", "O -0.956 2.663 0.121", "O 1.060 1.683 1.682", "O 0.718 -2.828 -1.780", "H -3.266 -1.227 1.197", "H -0.066 0.511 2.375", "H 0.308 -2.413 -0.134", "H 0.948 -1.029 -1.926", "H 1.695 0.134 -1.181", "H 3.336 -0.286 0.402", "H 3.651 1.069 -0.262", "H -0.190 2.284 0.616", "H 0.010 -3.230 -2.308", "H -0.189 0.062 -0.886", "H 1.797 1.290 1.154", "H 1.465 2.344 2.263", "H 1.485 -3.414 -1.890"], "saddle 4": ["O -0.478 3.004 -2.286", "Si -0.115 1.981 -1.066", "O 1.501 1.799 -1.192", "O -0.609 2.660 0.340", "O -0.869 0.525 -1.166", "Si -1.824 -0.727 0.689", "F -3.056 0.168 0.226", "F -1.465 -1.862 -0.366", "F -2.542 -1.614 1.833", "O 2.029 -0.296 0.497", "O 0.015 -1.142 -2.994", "O 2.025 -2.192 -1.501", "O -0.336 -0.171 4.018", "O -0.610 0.001 1.452", "H -1.394 3.302 -2.388", "H 1.876 1.087 -0.619", "H -0.638 2.042 1.093", "H 2.054 -1.581 -0.727", "H 2.713 -0.270 1.184", "H 0.420 -0.686 -3.747", "H -0.560 -0.103 -1.891", "H 0.770 -1.567 -2.508", "H 1.804 -3.060 -1.131", "H -0.224 -1.088 4.320", "H -1.115 0.154 4.500", "H -0.541 -0.093 2.463", "H 1.169 -0.272 0.969"], "the products' complex": ["O -0.199 2.810 -0.568", "Si 0.941 1.818 0.020", "O 2.385 2.566 0.073", "O 1.095 0.459 -0.907", "O 0.686 1.406 1.596", "Si -2.574 0.020 -0.748", "F -3.473 -0.214 -2.167", "F -1.667 0.228 0.680", "F -3.718 -0.770 0.110", "O -2.634 1.685 -0.903", "O 2.419 -0.583 2.558", "O -0.083 -2.855 0.132", "O -1.268 -0.847 -1.374", "O 2.158 -1.673 0.256", "H -1.123 2.473 -0.695", "H 2.800 2.863 -0.750", "H 0.265 -0.013 -1.172", "H 1.815 0.177 2.392", "H -3.103 2.002 -1.690", "H -1.392 -1.160 -2.284", "H 2.028 -1.069 3.301", "H -0.182 0.987 1.740", "H -0.574 -2.201 -0.421", "H -0.085 -3.682 -0.376", "H 1.288 -2.240 0.241", "H 2.295 -1.336 1.221", "H 1.902 -0.849 -0.264"], "intermediate 4": ["O 0.640 -1.448 2.268", "Si 0.015 -0.005 1.786", "O -1.538 0.071 2.283", "O 0.822 1.254 2.482", "O 0.178 0.196 0.201", "Si 0.747 -0.631 -1.166", "F 1.862 -1.569 -0.312", "F -0.432 -1.849 -1.096", "F 1.311 -1.191 -2.643", "O 2.826 2.007 0.733", "O 2.024 0.730 -1.362", "O -2.767 -1.387 0.294", "O -2.704 0.966 -1.107", "O -0.418 0.441 -2.168", "H 1.311 -1.812 1.664", "H -2.147 -0.478 1.738", "H 0.926 1.289 3.445", "H 3.685 1.688 1.051", "H 2.189 1.807 1.457", "H 2.357 1.215 -0.526", "H 2.787 0.519 -1.924", "H -3.450 -2.074 0.322", "H -2.014 -1.763 -0.206", "H -2.915 0.142 -0.604", "H -3.409 1.059 -1.766", "H -0.557 0.157 -3.085", "H -1.331 0.664 -1.759"]}, "notes_on_the_results": {"doubts": ["For saddle 1: the surface is so flat that the vibrations don't confirm it as a saddle."]}, "run_times": ["search by a learned potential (OrbMol-v2) plus a model of solvation (27 atoms): 585 s on 32 vCPUs (Intel Xeon).", "convergence of saddles, with the descents to their ends, by B3LYP-D4 in C-PCM water, in PySCF, 11 runs (27 atoms): 463 to 1,426 s each on 16 vCPUs (AMD EPYC, Intel Xeon).", "relaxation of the lowest candidates by B3LYP-D4 in C-PCM water, in PySCF, 7 runs (27 atoms): 138 to 555 s each on 16 vCPUs (AMD EPYC, Intel Xeon).", "vibrations by B3LYP-D4 in C-PCM water, in PySCF, 10 runs (27 atoms): 460 to 982 s each on 32 vCPUs (AMD EPYC, Intel Xeon).", "def2-TZVPD single points in PySCF, in four functionals in SMD water, and in ωB97M-V also in C-PCM and a vacuum, 16 runs (27 atoms): 464 to 1,166 s each on 8 vCPUs (AMD EPYC, Intel Xeon).", "search by a learned potential (OrbMol-v2) plus a model of solvation, 2 runs (12 to 15 atoms): 83 to 538 s each on 16 vCPUs (AMD EPYC, Intel Xeon).", "relaxation of the lowest candidates by B3LYP-D4 in C-PCM water, in PySCF, 5 runs (3 to 15 atoms): 16 to 435 s each on 4 vCPUs (AMD EPYC).", "vibrations by B3LYP-D4 in C-PCM water, in PySCF (12 atoms): 113 s on 16 vCPUs (AMD EPYC).", "vibrations by B3LYP-D4 in C-PCM water, in PySCF, 4 runs (3 to 15 atoms): 7 to 242 s each on 4 vCPUs (AMD EPYC).", "search by a learned potential (OrbMol-v2) plus a model of solvation, 3 runs (3 to 9 atoms): 10 to 208 s each on 4 vCPUs (AMD EPYC).", "def2-TZVPD single points in PySCF, in four functionals in SMD water, and in ωB97M-V also in C-PCM and a vacuum, 5 runs (3 to 15 atoms): 18 to 238 s each on 4 vCPUs (AMD EPYC, Intel Xeon)."]}